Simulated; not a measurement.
{"defect": "one of the stack's own Si–Si bonds", "passivant": "2 F", "place": "1.6 Å into the Si from interface 1, Si(001) under SiO₂", "stack": "SiO₂ on Si(001) (model 3)", "series": ["the passivants of one bond (at Si89–Si104, one of the stack's own Si–Si bonds) in a stack of SiO₂ on Si(001) (model 3), by the passivant"], "model": "The clean cell has 208 atoms and is 10.9 × 10.9 Å in the plane. It repeats 18 Å of Si and 12 Å of amorphous SiO₂, with no vacuum. In the plane the Si has r²SCAN's lattice constant (a = 5.444 Å). The film is one small, fully bonded network of about 2.2 g/cm³, which stands in for the glass. The channel's atoms with one, two and three bonds to O number 2, 5 and 2 at interface 1, and 2, 5 and 0 at interface 2. The cell is one of 48 networks that were annealed by switching bonds under a model of springs, with six H atoms on chosen sorts of site. The learned potential PET-MAD relaxed the lowest, and r²SCAN chose among eight for a low energy, a clean gap, a small field in the channel and a usual density. The cell was aged until 47 anneals and pushes with PET-MAD proposed nothing that r²SCAN put 0.01 eV lower. r²SCAN then relaxed its atoms and its period. A real interface has many local structures, and this is only one. The disorder of so small a cell leaves a built-in field of about 0.5 V/nm in the film, in HSE06, which shifts its levels with depth.", "method": "Plane-wave PAW DFT in our DFT code, with waves that fade out about a cutoff of 510 eV and end at 561, the one k-point (¼, ¼, ¼) and 0.01 eV of Gaussian smearing. The meta-GGA r²SCAN and the screened hybrid HSE06 each relaxed all the atoms, at a fixed lattice. The learned potential PET-MAD, which knows no charge, relaxed 44 starts of the bare defect and 100 with the passivant, and proposed their forms. Rough neutral single points, and then the relaxed states' orbitals, suggested which charges could be stable with the Fermi level between about -1.6 and 2.7 eV on HSE06's scale below. No charge past ±4 was tried, nor past ±2 in a cell that differs from the clean one only by an O atom or an added H. r²SCAN relaxed the likeliest forms, and any that were built by rule, with the charge +2, +1 or 0 when bare and +2, +1 or 0 with the passivant. In each charge that the bare defect or the passivated one held, it also relaxed any new form among the lowest two that another learned potential found from those forms and 32 or more distortions. For the bare and the passivated defect that search had two rounds, whose starts and forms are counted together, repeats included. The second had more and other distortions, and handed up to twice as many forms to r²SCAN. HSE06 relaxed the lowest of them, and further starts. Each charge's lowest state was then solved again with a free spin and a search for lower electronic states. A charge counts only if it stays at the defect, and its periodic images are removed by this study's own solution of Komsa and Pasquarello's model for layered dielectrics. The single points are only of the charges that HSE06 holds. So small a cell can't show a shallow level. A layer's band edges are calculated apart, in the same functional on a k-mesh, and lined up by the potential at its inner atoms. They are the bulk material's, and lack a thin layer's confinement, though a monolayer's are those of the lone sheet. A crystal's have r²SCAN's shift from spin–orbit coupling, which nothing else has, and a glass's lie in the tails of its bands. No energy has vibrations or temperature.", "known_errors": "Against 10 measured activation energies of H₂'s reaction with dangling bonds and of the H's loss, with zero-point terms, HSE06 was 0.35 eV off on average (16% of their size). That missed our marks, but beat predicting no change between like cases. The others' mean misses were: HISS 0.36 eV (17%), r²SCAN 0.39 eV (18%). At the Si and Ge of a channel, its barriers counted from H₂ in the gas were on average 0.33 eV too low (21%), and its energies to free an H atom 0.48 eV too high (18%). Some of the measured barriers count from H₂ dissolved in the oxide, which could move that first error by 0.1 eV (6%) either way. Those are all in Si, SiGe, SiC or SiO₂, and no other material's, passivant's or step's energy was checked. r²SCAN's anharmonic X–H stretches were on average 2.6% from 12 measured ones, some of them on free surfaces. That failed our check, as it did no better between like cases than predicting no change. Against 10 measured levels of dangling bonds at Si and SiC under SiO₂, HSE06 was 0.58 eV off on average (28% of the gap). That failed our check, as it did no better between like cases than predicting no change. On Si its +1/0 levels were on average 0.31 eV too low (28%), and its 0/−1 levels 0.13 eV too high (12%). On SiC those of a C adatom over a second-layer C, which may not be the measured centre, were 2.01 eV too high (62%). Against 46 measured levels of main-group defects in bulk crystals, placed in the middle of such stacks' channels, HSE06 gave a value for 43, and was 0.13 eV off on average (7% of the gap). That missed our marks, but beat predicting no change between like cases. Against 24 measured levels of transition metals placed likewise, HSE06 was 0.18 eV off on average (13% of the gap). That passed our check. Against 9 measured levels in insulators, which are less surely assigned, HSE06 gave a value for 7, and was 0.54 eV off on average (8% of the insulator's calculated gap), mostly too low. That missed our marks, but beat predicting no change between like cases. Against 36 measured valence offsets at insulators, HSE06 was 0.73 eV off on average (36% of their size), mostly too low. That missed our marks, but beat predicting no change between like cases. HSE06's isotropic hyperfine couplings were a median of 22% from 9 measured ones. That missed our marks, but beat predicting no change between like cases. This stack's HSE06 barrier for holes from Si into amorphous SiO₂, as a mean over its interfaces, is 0.69 eV (15%) under the median of 4 laboratories' measurements. This stack's HSE06 barrier for electrons from the valence edge of Si into amorphous SiO₂, as a mean over its interfaces, is 0.55 eV (13%) under the median of 2 laboratories' measurements. A 4×4 k-mesh moved r²SCAN's formation energies of seven defects by up to 0.03 eV (about 1%) in a stack on Si that is 12 Å wide, and a Si vacancy's by 0.18 eV (about 5%) in one of 11 Å. The search for forms had one round unless the method says two, and it can miss a lower one, above all in a glass. After one round, a harder search put some charge over 0.1 eV lower in r²SCAN in 18 of 70 random defects, by 0.55 eV on average (19% of those formation energies) and up to 1.3. After two, a third round did so in 8 of 50 others, by 0.47 eV on average (23% of those formation energies) and up to 1.0. A state with fewer than two unpaired electrons had our DFT code's light search for lower electronic states, and its standard one lowered none of 180 such states. In 139 defects, VASP's r²SCAN levels on the same structures differed by 0.02 eV on average (0.8% of the first layer's HSE06 gap). In 73 cases drawn at random, a wider search from another seed found a passivated form over 0.1 eV lower in r²SCAN for 21, by up to 3.44 eV (74% of its binding energy). In 69 cases, VASP's r²SCAN binding energy on the same structures differed by 0.03 eV on average (0.5%).", "notes": ["The lone interstitial: In HSE06's charge +1 it brings the new bonds Si55–F209 and Si61–F209. In HSE06's charge −1 it brings the new bond Si54–F209.", "Bare: At a level outside the gap of Si, one of the two charges would in time give its carrier to those bands. It stays at the defect here, since this thin cell's gap is wider or its own atoms hold it.", "With the passivant: Other charges were tried only in r²SCAN, which gave none that HSE06 took up. This cell can't show a shallow level.", "With the passivant: In charge 0 it lies 0.6 Å into the Si from interface 1, Si(001) under SiO₂."], "conventions": "Edges, levels and orbitals count from each functional's own valence edge of Si, where that layer comes nearest to the bare defect, though a lone interstitial inside that layer counts from the edge at its own place. A built-in field makes that edge vary with depth, which moves any energy that changes the charge. A binding energy is what it takes to remove the passivant, and a reaction energy is negative where passivation gives energy off. An energy at an edge or at mid-gap has the Fermi level there in Si, and each defect in its lowest held charge. Atoms keep their numbers in the clean stack, added ones follow those, and z runs across the layers. Each near atom is at its periodic image nearest the defect, so a bond may cross the cell's edge. An IAO charge is an atom's charge in our DFT code's intrinsic atomic orbitals.", "band_edges_eV": {"HSE06": {"Si": {"valence": 0.0, "conduction": 1.13}, "amorphous SiO₂": {"valence": -3.42, "conduction": 4.05}}, "HISS": {"Si": {"valence": 0.0, "conduction": 1.41}, "amorphous SiO₂": {"valence": -3.92, "conduction": 4.62}}, "TASK": {"Si": {"valence": 0.0, "conduction": 1.0}, "amorphous SiO₂": {"valence": -3.24, "conduction": 5.26}}, "r²SCAN": {"Si": {"valence": 0.0, "conduction": 0.76}, "amorphous SiO₂": {"valence": -2.84, "conduction": 3.52}}, "G₀W₀ from HSE06, in the bulk crystal, on HSE06's scale, with no like correction to the defect's levels": {"known_error": "G₀W₀'s edges aren't shown to be better than the hybrids'. It has no vertex terms or vibrations, its gap of Si is 1.41 eV, or 26% over the 1.12 measured at room temperature, and a start from r²SCAN made seven crystals' gaps 6 to 15% narrower.", "Si": {"valence": -0.55, "conduction": 0.86}}}, "binding_energy_eV": {"against 2 free F atoms": {"with both in charge 0": {"HSE06": 9.19, "HISS": 9.43, "r²SCAN": 9.69}, "at the valence edge": {"HSE06": 9.19, "HISS": 9.43, "r²SCAN": 9.69}, "at mid-gap": {"HSE06": 9.19, "HISS": 9.43, "r²SCAN": 9.69}, "at the conduction edge": {"HSE06": 9.19, "HISS": 9.43, "r²SCAN": 9.69}}, "against 2 separate atoms of interstitial F, as found at one place 8.1 Å into the Si": {"at the valence edge, where HSE06 gives that the charge +1": {"HSE06": 2.58, "r²SCAN": 3.11}, "at mid-gap, where HSE06 gives that the charge +1": {"HSE06": 3.71, "r²SCAN": 3.87}, "at the conduction edge, where HSE06 gives that the charge −1": {"HSE06": 3.95, "r²SCAN": 4.23}}}, "reaction_energy_at_mid-gap_eV": {"exchanging atoms with F₂ molecules": {"HSE06": -7.63, "HISS": -8.13, "r²SCAN": -7.98}, "from 2 HF, giving off H₂": {"HSE06": -1.82, "HISS": -2.05, "r²SCAN": -2.34}}, "effect on the gap of Si": {"bare, it is neutral across the gap; with the passivant, it is neutral across the gap": ["HSE06", "HISS", "r²SCAN"]}, "lowest_held_charges_as_the_Fermi_level_rises_through_that_gap": {"bare": {"HSE06": ["0"], "HISS": ["0"], "TASK": ["0"], "r²SCAN": ["0"]}, "passivated": {"HSE06": ["0"], "HISS": ["0"], "r²SCAN": ["0"]}}, "charge_transition_levels_eV": {"bare": {"+2/+1, which are never the lowest together in HSE06": {"HSE06": -0.11, "HISS": 0.01, "TASK": -0.56}, "+2/0": {"HSE06": -0.56, "HISS": -0.43, "TASK": -1.08}, "+1/0, which are never the lowest together in HSE06": {"HSE06": -1.0, "HISS": -0.88, "TASK": -1.6, "r²SCAN": -1.22}}, "passivated": "No deep level was found."}, "agreement_of_the_functionals": {"spread_of_the_binding_energy_at_mid-gap": "0.50 eV, or 5% of HSE06's binding energy", "all_give_the_reaction_with_the_elements_one_sign": true, "all_give_one_effect_on_the_gap": true}, "bare_at_mid-gap_in_HSE06": [{"charge": "0", "net_spin_moment_mu_B": 0, "atoms": [{"atom": "Si89", "bonds_angstrom": {"O107": 1.638, "Si83": 2.319, "Si104": 2.34, "Si86": 2.341}, "bond_angles_degrees": [100.9, 103.1, 106.3, 112.6, 112.6, 120.1], "iao_charge": 0.47, "iao_charge_in_the_clean_stack": 0.47}, {"atom": "Si104", "bonds_angstrom": {"O196": 1.639, "O144": 1.647, "Si96": 2.308, "Si89": 2.34}, "bond_angles_degrees": [104.8, 107.4, 107.5, 108.1, 109.6, 119.2], "iao_charge": 1.03, "iao_charge_in_the_clean_stack": 1.03}], "distances_across_the_defect_angstrom": {"Si89–Si104": 2.34}, "largest_move_of_a_host_atom_angstrom": {"within 5 Å": 0.0, "beyond": 0.0}, "included_correction_for_periodic_images_eV": 0.0}], "passivated_in_HSE06": [{"charge": "0", "net_spin_moment_mu_B": 0, "atoms": [{"atom": "F209", "bonds_angstrom": {"Si104": 1.593}, "iao_charge": -0.54}, {"atom": "F210", "bonds_angstrom": {"Si89": 1.62}, "iao_charge": -0.55}, {"atom": "Si89", "bonds_angstrom": {"O107": 1.606, "F210": 1.62, "Si83": 2.297, "Si86": 2.311}, "bond_angles_degrees": [102.5, 104.7, 109.4, 110.5, 110.7, 118.3], "iao_charge": 1.1, "iao_charge_in_the_clean_stack": 0.47}, {"atom": "Si104", "bonds_angstrom": {"F209": 1.593, "O144": 1.625, "O196": 1.632, "Si103": 2.279}, "bond_angles_degrees": [101.0, 101.6, 105.0, 107.2, 118.2, 120.5], "iao_charge": 1.5, "iao_charge_in_the_clean_stack": 1.03}, {"atom": "Si95", "bonds_angstrom": {"Si84": 2.33, "Si85": 2.34, "Si98": 2.365, "Si96": 2.405}, "bond_angles_degrees": [95.5, 102.6, 103.0, 106.4, 116.8, 133.5], "iao_charge": -0.14, "iao_charge_in_the_clean_stack": -0.11}, {"atom": "Si103", "bonds_angstrom": {"Si104": 2.279, "Si105": 2.334, "Si96": 2.338, "Si125": 2.38}, "bond_angles_degrees": [97.0, 100.2, 103.8, 110.5, 118.6, 121.1], "iao_charge": -0.33, "iao_charge_in_the_clean_stack": -0.19}, {"atom": "Si96", "bonds_angstrom": {"Si103": 2.338, "Si95": 2.405, "Si87": 2.415, "Si88": 2.427}, "bond_angles_degrees": [97.2, 106.5, 108.3, 109.2, 109.2, 125.4], "iao_charge": 0.03, "iao_charge_in_the_clean_stack": -0.11}], "distances_across_the_defect_angstrom": {"Si89–Si104": 3.88}, "new_bonds_angstrom": {"Si89–F210": 1.62, "Si95–Si96": 2.4, "Si103–Si104": 2.28, "Si104–F209": 1.59}, "broken_bonds_angstrom": {"Si89–Si104": 3.88, "Si95–Si103": 3.56, "Si96–Si104": 3.63}, "largest_move_of_a_host_atom_angstrom": {"within 5 Å": 1.49, "beyond": 0.45}, "included_correction_for_periodic_images_eV": 0.0, "near_atoms_angstrom": {"Si104": [-0.75, -0.34, 1.0], "O144": [-1.04, 1.11, 0.33], "O196": [0.78, -0.9, 1.0], "F210": [0.33, -0.33, -1.55], "Si89": [1.41, 0.79, -2.02], "O107": [2.06, 1.48, -0.72], "F209": [-0.99, -0.12, 2.56], "Si103": [-2.12, -2.11, 0.57], "Si101": [-2.12, 2.22, -0.23], "Si131": [1.38, -2.16, 1.87], "Si96": [-1.88, -2.45, -1.73], "Si97": [2.2, 2.89, 0.07], "Si87": [-2.61, -0.47, -2.9], "Si86": [0.17, 2.33, -3.22], "O204": [1.71, -1.59, 3.35], "O173": [-0.03, 2.27, 3.47], "O174": [-3.67, 0.22, 2.19], "Si88": [0.14, -3.21, -2.84], "Si83": [2.97, -0.46, -3.14], "Si125": [-1.27, -3.69, 2.14], "Si105": [-4.09, -1.15, 1.37], "Si134": [1.61, -0.32, 4.36], "O179": [0.09, -0.01, 4.81], "Si122": [-0.78, 1.35, 4.6], "O169": [-2.34, 1.09, 4.34], "Si135": [-3.78, 0.68, 3.74], "Si95": [-3.59, -4.13, -1.96], "Si85": [-2.46, 5.03, -3.05], "Si84": [-5.25, -3.03, -3.17], "Si98": [-5.07, -5.16, -0.43]}}], "higher_forms_with_the_passivant": {"charge 0": {"r²SCAN": [{"eV_higher": 0.76, "net_spin_moment_mu_B": 0, "new_bonds_angstrom": {"Si89–F209": 1.62, "Si104–F210": 1.62}, "broken_bonds_angstrom": {"Si89–Si104": 3.7}}, {"eV_higher": 1.18, "net_spin_moment_mu_B": 0, "new_bonds_angstrom": {"Si89–F209": 1.63, "Si104–F210": 1.61}, "broken_bonds_angstrom": {"Si89–Si104": 3.5}}]}}, "charges_tried_and_not_held_with_the_passivant": {"r²SCAN": {"+2": "a hole lay in the stack's own filled states, wholly or in part", "+1": "a hole lay in the stack's own filled states, wholly or in part"}}, "run_times": ["r²SCAN relaxation in our DFT code, 48 runs (208 to 210 atoms): 37 to 885 s each on 16 vCPUs (AMD EPYC, AMD EPYC 9755, AMD EPYC 9R45, Intel Xeon, Intel Xeon 6975P-C, Intel Xeon Platinum 8488C).", "search of the defect's forms with the learned potential PET-MAD, 6 runs (208 to 210 atoms): 201 to 690 s each on 16 vCPUs (AMD EPYC, Intel Xeon).", "r²SCAN single point with a search for lower states in our DFT code, 7 runs (208 to 210 atoms): 67 to 500 s each on 16 vCPUs (AMD EPYC).", "r²SCAN rough single points on the proposed forms in our DFT code, 10 runs (208 to 210 atoms): 44 to 100 s each on 16 vCPUs (AMD EPYC, AMD EPYC 9755, Intel Xeon, Intel Xeon 6975P-C).", "relaxations with a learned potential, and not DFT, 12 runs (208 to 210 atoms): 3 to 14 s each on one shared H100.", "HSE06 relaxation in our DFT code (208 atoms): 17 s on one H200.", "HSE06 single point with a search for lower states in our DFT code, 3 runs (208 atoms): 25 to 27 s each on one H200.", "HSE06 relaxation in our DFT code, 7 runs (208 to 209 atoms): 14 to 34 s each on one H100.", "HSE06 single point with a search for lower states in our DFT code, 4 runs (208 to 209 atoms): 27 to 31 s each on one H100.", "HISS single point with a search for lower states in our DFT code, 4 runs (208 atoms): 44 to 50 s each on one H200.", "TASK single point with a search for lower states in our DFT code, 4 runs (208 atoms): 72 to 196 s each on 16 vCPUs (AMD EPYC).", "HSE06 relaxation in our DFT code (210 atoms): 626 s on 16 vCPUs (Intel Xeon Platinum 8259CL).", "HSE06 single point with a search for lower states in our DFT code (210 atoms): 1,410 s on 16 vCPUs (Intel Xeon).", "HISS single point with a search for lower states in our DFT code (210 atoms): 1,032 s on 16 vCPUs (AMD EPYC).", "r²SCAN relaxation in our DFT code, 7 runs (208 to 209 atoms): 10 to 16 s each on one H100.", "r²SCAN single point with a search for lower states in our DFT code, 3 runs (209 atoms): 10 s each on one H100."]}